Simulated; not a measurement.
{"formula": "BaSrCu3AmO7", "space_group": "Pmm2", "property": "magnetic ground state among collinear orders", "method": {"name": "r²SCAN", "program": "dft", "known_error": "On compounds of Ce, Yb and the actinides in our tests, it told rightly whether a magnet has a net moment or is an antiferromagnet in 29 of 41, and gave moments to 30 of 43 that have no magnetic order."}, "notes": ["The moments are spins alone, and a site's is that within a sphere whose radius is about 0.4 of its atom's shortest bond.", "A label such as Cu2 counts that element's sites, in the structure's order.", "The values with spin–orbit coupling rest on a further run, with no atom moved and the spins started along c. All the others leave it out.", "Nearly all the compounds of Am from which the hull is built are copies of like elements' compounds, so a missing competing phase is likelier than usual.", "r²SCAN binds monovalent Cu in oxides too weakly against divalent Cu and the metal, by about 0.1 eV for each Cu atom in our test against measurement. So it makes Cu₂O unstable against CuO and Cu, though the real one is stable.", "A partly filled 5f shell has several states in r²SCAN, and a calculation can end in one that is up to 0.1 eV per atom above the lowest, with another gap and another ranking of the magnetic orders. In our tests against measurement, r²SCAN bound trivalent americium too weakly, by about 0.8 eV for each Am atom, and tetravalent by 0.4. So it can make americium divalent where it really isn't.", "The moments on americium are the spins alone, without the orbital moment. In trivalent americium, the usual kind, the orbital moment cancels the spin, so americium may really have no moment.", "The fillings of the 5f orbitals in these states weren't compared, so some of the difference between them may not be a coupling of the spins.", "r²SCAN puts the filled 5f levels of americium too high and the empty ones too low, which can close a gap.", "Without a U, r²SCAN can turn an insulating oxide or halide with moments into a metal.", "r²SCAN can give a metal moments that are too large, or that the real one lacks, and can choose the wrong order."], "caution": "Some of these results are doubtful; see the notes after them.", "structure": {"cell": {"a": 3.779, "b": 3.9, "c": 11.525}, "sites": [["Ba", "1a", 0, 0, 0], ["Sr", "1a", 0, 0, 0.3535], ["Cu", "1d", 0.5, 0.5, 0.1804], ["Cu", "1d", 0.5, 0.5, 0.5228], ["Cu", "1d", 0.5, 0.5, 0.8228], ["Am", "1a", 0, 0, 0.6723], ["O", "1b", 0, 0.5, 0.5471], ["O", "1b", 0, 0.5, 0.7974], ["O", "1c", 0.5, 0, 0.186], ["O", "1c", 0.5, 0, 0.5453], ["O", "1c", 0.5, 0, 0.7978], ["O", "1d", 0.5, 0.5, 0.0188], ["O", "1d", 0.5, 0.5, 0.3404]], "relaxed_in": "r²SCAN", "starting_structure": "a guess, made by putting other elements into another crystal's structure, with its cell estimated from like compounds, by learned potentials and a fit to DFT's volumes"}, "values": {"magnetic_order": "antiferromagnetic", "kind_of_order_is_decided_in_this_method": true, "net_moment_μB_per_formula_unit": 0.0, "site_moments_μB": {"Cu2": [0.48, -0.48], "Cu3": [0.48, -0.48], "Am": [5.13, -5.13]}, "with_spin_orbit": {"sizes_of_spin_moments_μB": {"Cu": {"from": 0.01, "to": 0.47}, "Am": 4.9}}, "without_it_on_the_same_k_points": {"sizes_of_spin_moments_μB": {"Cu": {"from": 0.01, "to": 0.49}, "Am": 5.15}}, "list_of_orders": [{"order": "the ground state's order (spins opposed in half of the Am–Cu2 pairs at 3.21 Å, all of the Cu2–Cu2 pairs at 3.77 Å, all of the Cu3–Cu3 pairs at 3.77 Å, all of the Am–Am pairs at 3.77 Å, all of the Cu2–Cu2 pairs at 3.91 Å, all of the Am–Am pairs at 3.91 Å and all of the Cu2–Cu3 pairs at 8.08 Å)", "energy_meV_per_magnetic_atom": -42}, {"order": "spins opposed in half of the Am–Cu2 pairs at 3.21 Å, all of the Cu2–Cu2 pairs at 3.77 Å, all of the Cu3–Cu3 pairs at 3.77 Å, all of the Am–Am pairs at 3.77 Å, all of the Cu2–Cu2 pairs at 3.91 Å, all of the Am–Am pairs at 3.91 Å and none of the Cu2–Cu3 pairs at 8.08 Å", "energy_meV_per_magnetic_atom": -40}, {"order": "parallel spins (0.2 μB on only half of the Cu)", "energy_meV_per_magnetic_atom": 0}]}, "ground_state": {"method": "r²SCAN", "program": "dft", "energy_above_hull_meV_per_atom": 45}, "notes_on_the_results": {"notes": ["By their coarse meshes of k-points, the list's energies can be several meV off.", "One compound that might be among its lowest competing phases, Ba₈Sr₂Cu₁₅Am₅O₃₅ (structure by analogy, space group Pmm2, with 65 atoms in its primitive cell), went uncalculated, so the energy above the hull may be too low.", "Spins are opposed in all of the Am–Am pairs at 3.78 Å and in all at 3.90 Å. The spins form alternating (111) layers, 2.6 Å apart. The pairs that O bridges at over 140° are Cu–O–Cu at 3.78 Å (162 to 163°) and 3.90 Å (163 to 165°), all opposed.", "This is the lowest state found from 13 collinear starts. The list's distances and energies, per Am, are from rougher runs with fewer k-points, on the structure relaxed from parallel spins. With the two compared states relaxed and with the full k-points, this state lies 42 meV per Am below parallel spins. The list leaves out further states, from +18.2 up."]}}